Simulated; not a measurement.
{"formula": "IrSbS", "space_group": "P2_13", "property": "band gap", "method": {"name": "HSE06, without phonons or spin–orbit coupling, but for the values that name the coupling", "program": "dft", "known_error": "In our tests on nine compounds of Pd, Pt or Ir without moments, none an oxide, fluoride or chloride, HSE06 missed the measured gap by 0.3 eV on average, either way."}, "notes": ["In our tests on eight semiconductors of Ru or Ir, HSE06's gaps were 0.3 eV wider than measured on average, and r²SCAN's were the nearer in six.", "HSE06's band edges were sought on its k-mesh, at points where the ground state's bands lie at or near their edges, and where its own levels pointed to a narrower gap. So a place that symmetry doesn't fix is usually taken from those bands, and is only rough.", "The change that spin–orbit coupling makes to the gap is from HSE06 made self-consistent with it.", "Coordinates of k are in the reciprocal axes of the conventional cell."], "values": {"band_gap_eV": 2.21, "gap_type": "indirect", "valence_top_at": "near k = (0.4, 0, 0.33)", "conduction_bottom_at": "near k = (0.2, 0.2, 0)", "least_direct_gap_eV": 2.32, "least_direct_gap_at": "near k = (0.33, 0, 0.3)", "band_gap_with_spin_orbit_eV": 2.08, "least_direct_gap_with_spin_orbit_eV": 2.18}, "structure": {"cell": {"a": 6.073}, "sites": [["Ir", "4a", 0.0118, 0.0118, 0.0118], ["Sb", "4a", 0.3779, 0.3779, 0.3779], ["S", "4a", 0.6165, 0.6165, 0.6165]], "relaxed_in": "r²SCAN", "starting_structure": "a calculated one from the Materials Project"}, "ground_state": {"method": "r²SCAN", "program": "dft", "energy_above_hull_meV_per_atom": 0, "band_gap_eV": 1.72, "band_gap_with_spin_orbit_eV": 1.59, "magnetic_order": "none"}, "notes_on_the_results": {"notes": ["At their nearest, the two edges' k-points lie 0.25 Å⁻¹ apart."]}, "run_times": {"this_property": ["HSE06 single point with band energies, 2 runs (12 atoms): 55 s (3×3×3 k-mesh, bands at 5 k-points) and 88 s (54 k-points, bands at 4 k-points) on 16 vCPUs (AMD EPYC).", "HSE06+SOC single point with band energies (12 atoms, 3×3×3 k-mesh, bands at 5 k-points): 5.7 min on 16 vCPUs (Intel Xeon).", "Together these used 2.2 vCPU-hours."]}}